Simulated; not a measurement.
{"formula": "Rh3Pt3Zn2", "space_group": "Pmmm", "property": "orbital make-up of the electronic states", "method": {"name": "r²SCAN, with Löwdin's projections of the states", "program": "our DFT code", "known_error": "In our tests on 61 crystals, our DFT code and VASP agreed within 0.05 eV on a centre and 1 point on a share nine times in ten, but another choice of orbitals often changes a share by 10 to 60% of itself, and typically moves a centre by 0.1 eV, or by 0.3 for an early metal's d and 0.7 for a metal's p."}, "notes": ["Our DFT code projects the states on free atoms' orbitals, made orthogonal by Löwdin's method, and our own script averages over energy, so counts and shares are approximate.", "A shell's centre is the mean energy of the middle 80% of its filled states, over all its element's atoms, and its marks are the means around their 10% and 90% points. Its count includes its share of the bonds, so a formally empty shell has one too.", "In our tests against measurement (in arXiv:1505.05245 and arXiv:2007.11150), r²SCAN put the d states of Zn and Cd 1.6 to 3.2 eV too high.", "Energies are from the Fermi level, and states are counted down to −12 eV, or −17 for Zn 3d. A shell may have gaps between its marks, so its centre is a mean and needn't be a level. Weight in a distant band can pull a mark far out, and the centre too.", "Densities of states are of both spins, and are converged to about 5%, except beside narrow peaks and in dips. Those at the Fermi level are averaged over about 0.1 eV, so beside a steep edge they take in its tail.", "The rest of the states lies in shells that aren't named, such as most elements' outer s, or in no orbital, as between the atoms. Most metals' empty p shells aren't projected on, so their neighbours' counts and shares take in part of that weight.", "These states are calculated without spin–orbit coupling, which would split Pt 5d."], "structure": {"cell": {"a": 3.803, "b": 3.836, "c": 7.798}, "sites": [["Rh", "1a", 0, 0, 0], ["Rh", "2r", 0, 0.5, 0.2466], ["Pt", "1c", 0, 0, 0.5], ["Pt", "1f", 0.5, 0.5, 0], ["Pt", "1h", 0.5, 0.5, 0.5], ["Zn", "2s", 0.5, 0, 0.2472]], "relaxed_in": "r²SCAN", "starting_structure": "a calculated one from the Alexandria database"}, "values": {"filled_shells": {"Rh 4d": {"electrons_per_atom": 8.4, "centre_eV": -2.44, "lower_mark_eV": -5.3, "upper_mark_eV": -0.6}, "Pt 5d": {"electrons_per_atom": 9.0, "centre_eV": -3.54, "lower_mark_eV": -5.9, "upper_mark_eV": -1.0}, "Zn 3d": {"electrons_per_atom": 10.0, "centre_eV": -7.19, "lower_mark_eV": -7.5, "upper_mark_eV": -6.1}}, "states_at_the_fermi_level_per_eV_per_atom": 0.7, "mean_states_per_eV_per_atom_in_ranges_from_the_fermi_level": {"−1.5 to 0 eV": 1.29, "−0.3 to 0 eV": 0.72, "0 to 0.3 eV": 0.69, "0 to 1.5 eV": 0.58}, "shares_at_the_fermi_level_percent": {"Rh 4d": 55, "Pt 5d": 26, "Zn 3d": 1, "the rest": 19}, "states_at_the_fermi_level_per_eV_per_atom_of_its_element": {"Rh 4d": 1.02, "Pt 5d": 0.49, "Zn 3d": 0.018}}, "ground_state": {"method": "r²SCAN", "program": "our DFT code", "energy_above_hull_meV_per_atom": 59, "magnetic_order": "none"}, "notes_on_the_results": {"notes": ["Within 1.5 eV of the Fermi level the density of states, per eV and atom and averaged over about 0.1 eV, is highest (1.82) at −1.00 eV. Within 1.5 eV of the Fermi level it is lowest (0.14) at the upper end of that range."]}, "run_times": {"this_property": ["Our DFT code, r²SCAN single point with density of states (8 atoms, 405 k-points, 2,601-point k-mesh for the density of states): 20 s on 16 vCPUs (AMD EPYC)."]}}